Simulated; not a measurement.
{"formula": "AgRhTeO6", "space_group": "P-31c", "property": "relaxed structure and formation energy", "method": {"name": "r²SCAN", "program": "dft", "known_error": "On oxides and halides in our tests, it missed measured formation enthalpies by 0.07 eV per atom and volumes by 1% on average. Its competing phases and elements may have used any of our builds. Put on one zero, their energies agreed within 0.13 meV per atom in nine of ten, but about one magnetic run in fifty ended in another state."}, "notes": ["A learned potential took the relaxation's first steps, and DFT finished it. No distortion of lower symmetry was looked for, except any that an order of spins or orbitals brings, so the crystal may be unstable against one.", "The values with spin–orbit coupling rest on a further run, with no atom moved and the spins started along c. All the others leave it out.", "The hull is built from a list of measured and predicted phases of these elements, in the same method. Most of those were relaxed by a learned potential and then loosely by DFT, which in a few left the potential's cell as it was.", "In our tests the cohesive energies of 22 transition metals missed by 0.4 eV per atom on average, and a compound carries its elements' errors in proportion.", "The states at the Fermi level are averaged over about 0.1 eV.", "The formation energy is relative to fcc Ag, fcc Rh, trigonal Te and O₂ molecules.", "Our list of phases has no other structure of this formula, so none was compared.", "Without a U, r²SCAN can turn an insulating oxide or halide with moments into a metal.", "The magnetic orders were compared without spin–orbit coupling, which is strong on Rh, and can change which is lowest.", "r²SCAN can give a metal moments that are too large, or that the real one lacks, and can choose the wrong order."], "caution": "Some of these results are doubtful; see the notes after them.", "values": {"formation_energy_eV_per_atom": -0.761, "energy_above_hull_meV_per_atom": 40, "cohesive_energy_eV_per_atom": 3.83, "band_gap_eV": 0.0, "states_at_fermi_level_per_eV_per_atom": 0.48, "unenhanced_sommerfeld_coefficient_mJ_per_K2_per_mol_of_atoms": 1.13, "density_g_per_cm3": 6.5, "volume_Å3_per_atom": 12.32, "magnetic_order": "antiferromagnetic", "kind_of_order_is_decided_in_this_method": true, "net_moment_μB_per_formula_unit": 0.0, "formation_energy_with_spin_orbit_eV_per_atom": -0.755, "band_gap_with_spin_orbit_eV": 0.0, "states_at_fermi_level_with_spin_orbit_per_eV_per_atom": 0.5, "dimensions_of_bonding": 3, "is_polar": false, "nearest_neighbours_Å": {"Te–O": 1.95, "Rh–O": 1.97, "Ag–O": 2.32}, "neighbours": {"Ag": "6 O at 2.32 Å [AgO₆ octahedron]", "Rh": "6 O at 1.97 Å [RhO₆ octahedron, angles 80 to 95°]", "Te": "6 O at 1.95 Å [TeO₆ octahedron, angles 81 to 95°]", "O": "1 Te at 1.95 Å, 1 Rh at 1.97 Å (Te–O–Rh 99°) and 1 Ag at 2.32 Å"}, "shortest_distances_of_other_pairs_Å": {"Ag–Rh": 3.83}, "lowest_mixture_of_other_formulas": [{"formula": "AgTeO4", "space_group": "P2_1/c", "share_of_atoms": 0.667, "formation_energy_eV_per_atom": -0.724, "structure_is_by_analogy": true}, {"formula": "RhO2", "space_group": "P4_2/mnm", "share_of_atoms": 0.333, "formation_energy_eV_per_atom": -0.956, "structure_is_from": "the Materials Project"}], "energy_above_that_mixture_meV_per_atom": 40}, "structure": {"cell": {"a": 5.178, "c": 9.551}, "sites": [["Ag", "2b", 0, 0, 0], ["Rh", "2c", "1/3", "2/3", 0.25], ["Te", "2d", "2/3", "1/3", 0.25], ["O", "12i", 0.0029, 0.372, 0.6371]], "relaxed_in": "r²SCAN", "before_relaxation": {"source": "a calculated one from the Alexandria database", "space_group": "P-31c", "cell": {"a": 5.253, "c": 9.738}, "sites": [["Ag", "2b", 0, 0, 0], ["Rh", "2c", "1/3", "2/3", 0.25], ["Te", "2d", "2/3", "1/3", 0.25], ["O", "12i", 0.0018, 0.374, 0.6367]]}}, "notes_on_the_results": {"notes": ["Through its 6 O, Ag shares corners with 6 Rh and 6 Te. Through its 6 O, Rh shares edges with 3 Te, and corners with 6 Ag. Through its 6 O, Te shares edges with 3 Rh, and corners with 6 Ag.", "The starting structure's symmetry leaves electrons in a partly filled degenerate level, so strains that split it were tried too, and led to this state.", "A distortion to a lower symmetry strains the crystal by up to 2.1% and shifts atoms by up to 0.05 Å, which is averaged out in the structure that is given."]}, "run_times": {"relaxation_and_ground_state": ["The learned potential PET-MAD, first guess at the structure, which DFT may not use (18 atoms): 12 s on 4 vCPUs (AMD EPYC).", "r²SCAN single point, 6 runs (18 atoms): from 12 s (150 k-points, light settings) to 43 s (150 k-points, spin-polarised, light settings) on 4 vCPUs (AMD EPYC), summing to 2.2 min.", "r²SCAN single point, 23 runs: from 9 s (18 atoms, 192 k-points, spin-polarised, light settings) to 2.2 min (36 atoms, 300 k-points, spin-polarised) on 16 vCPUs (AMD EPYC), summing to 11 min.", "r²SCAN relaxation, 7 runs: from 11 s (18 atoms, 196 k-points, 6 steps) to 2.1 min (18 atoms, 180 k-points, spin-polarised, 13 steps) on 16 vCPUs (AMD EPYC), summing to 6.9 min.", "r²SCAN single point with band energies (18 atoms, 432 k-points, bands at 310 k-points, spin-polarised): 1.8 min on 16 vCPUs (AMD EPYC).", "r²SCAN single point with density of states (18 atoms, 108 k-points, 864-point k-mesh for the density of states, spin-polarised): 43 s on 16 vCPUs (AMD EPYC).", "r²SCAN+SOC single point with density of states (18 atoms, 108 k-points, 864-point k-mesh for the density of states): 21 min on 16 vCPUs (AMD EPYC).", "Together these used 11 vCPU-hours."]}}